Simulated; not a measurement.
{"material": "Fm-3m CaF₂(110) on Fm-3m Ir(110)", "what": "A dielectric film's permittivity, and the inverse capacitance of its ideal interface, calculated in r²SCAN+rVV10", "check_against_measurements": "The interface capacitance from this method failed its check against measurements, so it is only an ideal, abrupt interface's and shouldn't be taken for a real device's. On six measured capacitors it did worse than guessing, being about 60 m²/F too low for two of amorphous Al₂O₃, for which sapphire stood in, and from 7 too low to 9 too high for the others. The permittivities were far better than guessing, but also missed the bars that were set beforehand: the static one through a few crystals with soft modes, and the electronic one narrowly.", "cell": {"method": "Both lattices are from r²SCAN+rVV10 in VASP, and the electrode is strained to fit the film. This is the pair's smallest fit, whose faces needn't be those that would grow. The learned potential PET-MAD, with D3's dispersion, relaxed 32 placings and chose the endings and how the two lie. r²SCAN+rVV10 in our DFT code then relaxed the stack to 0.01 eV/Å, within any symmetry that it nearly had, and with the electrode's last 3 Å held where that potential left it. The DFT runs have no spin. It wasn't searched for unstable modes, and nothing tests whether the two would react.", "film": {"bulk_lattice_lengths_A": [5.427, 5.427, 5.427], "atoms": 33, "thickness_between_outer_atoms_A": 19.1, "plane_at_the_interface_before_relaxing": "1 Ca and 2 F"}, "electrode": {"bulk_lattice_lengths_A": [3.833, 3.833, 3.833], "atoms": 16, "thickness_between_outer_atoms_A": 9.2, "plane_at_the_interface_before_relaxing": "2 Ir", "strain_in_the_plane": "+0.1% and +0.1%"}, "shortest_distance_across": "2.30 Å, from the electrode's Ir to the film's F"}, "definitions": "The permittivity is along the film's normal. For a film of thickness t, 1/C per area is t/(ε ε₀) plus this one interface's inverse capacitance, and a capacitor's other interface adds its own. t counts from where the film would begin if all its atoms had the density of its middle, and each Å by which that plane is moved into the film adds 11.29/ε m²/F. A negative value only means that the film acts thinner than t. The added oxide thickness is the same quantity in Å of SiO₂. The electrode's imperfect screening is included. A small part of that, the Fermi level's rise within its bands, was worked out from its levels outside the program. Here t counts from 1.30 Å above the electrode's highest atom. Our DFT code's own output counts t from the input's dielectric_boundary, midway between the two sides, and lacks that small part, so it prints another value.", "with_relaxed_ions": {"method": "r²SCAN+rVV10, on 7×5 k-points with 0.15 eV of Gaussian smearing. A charged sheet over the film draws in 3×10¹² electrons per cm², and the values come from a straight line through the potential's change in the film. The ions relax in its field, at 0 K, with the film free along its normal and in shear but clamped in its plane. Constant forces cancel those that the first relaxation left.", "program": "Our DFT code (PAW, 500 eV)", "known_error": "The permittivity was a median of 4% from measurements at room temperature, on 39 crystals, but four of the five measured above 30 came out 18 to 110% too high. The inverse capacitance failed its check, and in trials on about 40 stacks a thicker film, a tighter relaxation or an electrode's finer k-mesh moved it by up to 0.8 m²/F, but for one that then fell into another structure.", "errors_from_the_lines_bend_and_any_leak_alone": {"permittivity": 0.007, "inverse_capacitance_m2_per_F": 0.02}, "static_permittivity": 6.93, "inverse_interface_capacitance_m2_per_F": 0.1, "added_oxide_thickness_A": 0.0}, "with_frozen_ions": {"method": "r²SCAN+rVV10, on 7×5 k-points with 0.15 eV of Gaussian smearing. A charged sheet over the film draws in 3×10¹² electrons per cm², and the values come from a straight line through the potential's change in the film. The ions are frozen.", "program": "Our DFT code (PAW, 500 eV)", "known_error": "The permittivity was 5% too high on average, against 36 measured crystals. This inverse capacitance wasn't compared with measurements. A k-mesh twice as fine moved it by up to 0.3 m²/F on ten electrodes. VASP repeated it within 0.5 on five of the six stacks that had a value in both codes.", "errors_from_the_lines_bend_and_any_leak_alone": {"permittivity": 0.0005, "inverse_capacitance_m2_per_F": 0.01}, "electronic_permittivity": 2.21, "inverse_interface_capacitance_m2_per_F": 0.5, "added_oxide_thickness_A": 0.2}, "bulk_crystal": {"method": "The dielectric response of the film's bulk crystal in r²SCAN+rVV10, along the film's normal, at 0 K and in a fixed cell", "program": "our DFT code", "known_error": "Against measurements, the electronic value was 5% too high on average (41 crystals). The static one was a median of 5% off (43), but up to 60% too high where a mode is soft, and over three times too high in rutile.", "pressure_at_this_lattice_GPa": -0.5, "static_permittivity": 7.05, "electronic_permittivity": 2.2}, "structure": {"about": "As relaxed above. The first 33 atoms are the film's.", "cell_in_the_plane_A": [[3.837, 0.0], [0.0, 5.427]], "symbols": "Ca F F Ca F F Ca F F Ca F F Ca F F Ca F F Ca F F Ca F F Ca F F Ca F F Ca F F Ir Ir Ir Ir Ir Ir Ir Ir Ir Ir Ir Ir Ir Ir Ir Ir", "positions_A": "-0.01 5.43 36.45; 1.91 1.30 36.62; 1.91 4.14 36.62; 1.91 2.72 34.77; -0.01 4.07 34.67; -0.01 1.37 34.67; -0.01 5.43 32.75; 1.91 1.36 32.79; 1.91 4.08 32.79; 1.91 2.72 30.88; -0.01 4.07 30.87; -0.01 1.37 30.87; -0.01 0.01 28.95; 1.91 1.36 28.96; 1.91 4.08 28.96; 1.91 2.72 27.05; -0.01 4.07 27.05; -0.01 1.36 27.05; -0.01 0.01 25.14; 1.91 1.36 25.14; 1.91 4.08 25.14; 1.91 2.72 23.22; -0.01 4.07 23.23; -0.01 1.36 23.23; 3.83 0.01 21.32; 1.91 1.36 21.31; 1.91 4.08 21.31; 1.91 2.72 19.39; 3.83 4.08 19.41; 3.83 1.36 19.41; 3.83 0.01 17.52; 1.91 1.34 17.53; 1.91 4.10 17.53; 3.83 2.72 6.00; 1.91 1.36 7.19; 3.83 2.72 8.60; 1.91 1.36 9.96; 3.83 2.72 11.26; 1.91 1.36 12.67; 3.83 2.72 14.01; 1.91 1.38 15.24; 3.83 0.01 6.00; 1.91 4.08 7.19; 3.83 0.01 8.60; 1.91 4.08 9.96; 3.83 0.01 11.27; 1.91 4.08 12.67; 3.83 0.01 14.05; 1.91 4.06 15.24"}, "run_times": ["structure search with the learned potential PET-MAD and D3 (49 atoms): 119 s on 16 vCPUs (AMD EPYC).", "r²SCAN+rVV10 relaxation of the stack in our DFT code (49 atoms): 64 s on 16 vCPUs (AMD EPYC).", "r²SCAN+rVV10 gating of the stack with frozen ions in our DFT code (49 atoms): 150 s on 16 vCPUs (AMD EPYC).", "r²SCAN+rVV10 gating of the stack with relaxed ions in our DFT code (49 atoms): 278 s on 16 vCPUs (AMD EPYC).", "r²SCAN+rVV10 dielectric response of the bulk crystal in our DFT code (3 atoms): 15 s on 16 vCPUs (AMD EPYC)."]}